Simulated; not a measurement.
{"formula": "Ca2GdSbO6", "space_group": "Pc", "property": "relaxed structure and formation energy", "method": {"name": "r²SCAN", "program": "dft", "known_error": "On oxides and halides in our tests, it missed measured formation enthalpies by 0.07 eV per atom and volumes by 1% on average. Its competing phases and elements may have used any of our builds. Put on one zero, their energies agreed within 0.13 meV per atom in nine of ten, but about one magnetic run in fifty ended in another state."}, "notes": ["A learned potential took the relaxation's first steps, and DFT finished it. No distortion of lower symmetry was looked for, except any that an order of spins or orbitals brings, so the crystal may be unstable against one.", "The values with spin–orbit coupling rest on a further run, with no atom moved and the spins started along c. All the others leave it out.", "The hull is built from a list of measured and predicted phases of these elements, in the same method. Most of those were relaxed by a learned potential and then loosely by DFT, which in a few left the potential's cell as it was.", "A label such as Ca1 counts that element's sites, in the structure's order.", "The gap in r²SCAN is typically 20 to 30% too narrow, by our tests.", "r²SCAN can choose the wrong magnetic order, or give one to a crystal that really has none."], "caution": "Some of these results are doubtful; see the notes after them.", "structure": {"cell": {"a": 5.568, "b": 5.854, "c": 9.786, "beta": 124.31}, "sites": [["Ca", "2a", 0, 0.1971, 0], ["Ca", "2a", 0.2308, 0.2448, 0.7473], ["Gd", "2a", 0.456, 0.3124, 0.4918], ["Sb", "2a", 0.7317, 0.2469, 0.2474], ["O", "2a", 0.0832, 0.0746, 0.3067], ["O", "2a", 0.3923, 0.4308, 0.1951], ["O", "2a", 0.4976, 0.0413, 0.674], ["O", "2a", 0.6207, 0.3114, 0.0187], ["O", "2a", 0.8273, 0.1899, 0.4752], ["O", "2a", 0.9871, 0.4754, 0.8236]], "relaxed_in": "r²SCAN", "before_relaxation": {"source": "a guess, made by putting other elements into another crystal's structure, and relaxing or resizing it with learned potentials", "space_group": "Pc", "cell": {"a": 5.591, "b": 5.838, "c": 9.839, "beta": 124.52}, "sites": [["Ca", "2a", 0, 0.1984, 0], ["Ca", "2a", 0.2307, 0.2445, 0.747], ["Gd", "2a", 0.4565, 0.3115, 0.4919], ["Sb", "2a", 0.7315, 0.2476, 0.2472], ["O", "2a", 0.0824, 0.0744, 0.3068], ["O", "2a", 0.3932, 0.4325, 0.1942], ["O", "2a", 0.4958, 0.0401, 0.6732], ["O", "2a", 0.6212, 0.3119, 0.0193], ["O", "2a", 0.8262, 0.1902, 0.4741], ["O", "2a", 0.9883, 0.4756, 0.8237]]}}, "values": {"formation_energy_eV_per_atom": -2.906, "energy_above_hull_meV_per_atom": 0, "cohesive_energy_eV_per_atom": 5.68, "band_gap_eV": 4.54, "gap_is_direct": false, "least_direct_gap_eV": 4.82, "density_g_per_cm3": 5.74, "volume_Å3_per_atom": 13.17, "magnetic_order": "ferromagnetic", "kind_of_order_is_decided_in_this_method": false, "net_moment_μB_per_formula_unit": 7.0, "formation_energy_with_spin_orbit_eV_per_atom": -2.902, "band_gap_with_spin_orbit_eV": 4.54, "dimensions_of_bonding": 3, "is_polar": true, "nearest_neighbours_Å": {"Sb–O": 1.98, "Ca–O": 2.25, "Gd–O": 2.28}, "neighbours": {"Ca1": "8 O at 2.32 to 2.96 Å [1 more O at 3.42 Å]", "Ca2": "6 O at 2.25 to 2.34 Å [CaO₆ octahedron, angles 83 to 96°]", "Gd": "8 O at 2.28 to 3.06 Å [1 more O at 3.49 Å]", "Sb": "6 O at 1.98 to 2.01 Å [SbO₆ octahedron, angles 86 to 93°]", "O1 and O3": "1 Sb at 1.98 to 2.00 Å, 3 Ca (1 at 2.25 to 2.31 and 2 at 2.68 to 2.96 Å) and 1 Gd at 2.30 Å", "O2": "1 Sb at 1.98 Å, 2 Ca at 2.28 and 2.36 Å and 2 Gd at 2.67 and 2.81 Å", "O4 and O5": "1 Sb at 1.99 to 2.01 Å, 2 Ca at 2.32 to 2.42 Å and 1 Gd at 2.28 to 2.34 Å", "O6": "1 Sb at 2.01 Å, 2 Ca at 2.32 and 2.35 Å and 2 Gd at 2.50 and 3.06 Å"}, "shortest_distances_of_other_pairs_Å": {"Ca–Gd": 3.26, "Ca–Ca": 3.27, "Ca–Sb": 3.31, "Gd–Sb": 3.31}, "lowest_mixture_of_other_formulas": [{"formula": "Ca2Sb2O7", "space_group": "Imma", "share_of_atoms": 0.367, "formation_energy_eV_per_atom": -2.36, "structure_is_from": "the Materials Project"}, {"formula": "Gd3SbO7", "space_group": "Cmcm", "share_of_atoms": 0.367, "formation_energy_eV_per_atom": -3.157, "structure_is_from": "the Materials Project"}, {"formula": "CaO", "space_group": "Fm-3m", "share_of_atoms": 0.267, "formation_energy_eV_per_atom": -3.219, "structure_is_from": "the Materials Project"}], "energy_above_that_mixture_meV_per_atom": -25}, "measured": ["Measured on Ca2GdSbO6 (monoclinic double perovskite, P21/c): optical gap 4.7 eV (powder, diffuse reflectance)."], "notes_on_the_results": {"notes": ["The lowest orders that were compared lie within 1 meV per magnetic atom of each other, so in this method the crystal would order only below about 10 K, if at all, unless other pairs of spins couple more strongly.", "Through its 8 O, Ca1 shares faces with 1 Ca and 1 Sb, edges with 2 Ca, 4 Gd and 2 Sb, and corners with 5 Ca, 2 Gd and 1 Sb. Through its 6 O, Ca2 shares faces with 1 Ca and 1 Gd, edges with 2 Ca and 2 Gd, and corners with 1 Ca (Ca–O–Ca 111°), 1 Gd and 6 Sb. Through its 8 O, Gd shares faces with 1 Ca and 1 Sb, edges with 6 Ca and 2 Sb, and corners with 3 Ca, 4 Gd and 1 Sb. Through its 6 O, Sb shares faces with 1 Ca and 1 Gd, edges with 2 Ca and 2 Gd, and corners with 7 Ca and 1 Gd.", "The formation energy is relative to fcc Ca, ferromagnetic hcp Gd, rhombohedral Sb and O₂ molecules.", "Learned potentials relaxed some other structures of this formula and put them higher, and DFT didn't calculate them. The nearest is in space group Fm-3m, and is estimated to lie about 215 meV per atom higher.", "The relaxed crystal is itself among the listed phases, one built by analogy with a form of Ca₂LaSbO₆.", "The magnetic order is undecided, since the lowest states are too close to rank with confidence.", "The gap depends on the order: in r²SCAN and on the same k-points, another state, with opposed spins and no net moment, has a gap that is 0.06 eV wider.", "The band gap runs from the top of the valence bands at the zone-boundary point k = (0.5, 0, 0) in the majority spin to the bottom of the conduction bands at Γ in the other. The least direct gap within one spin lies at Γ. Here k is in the reciprocal axes of the conventional cell."]}, "run_times": {"relaxation_and_ground_state": ["The learned potential PET-OMat, first guess at the structure, which DFT may not use (20 atoms): 15 s on 4 vCPUs (AMD EPYC).", "r²SCAN single point, 4 runs (20 atoms, spin-polarised): from 20 s (36 k-points, light settings) to 41 s (36 k-points) on 4 vCPUs, summing to 1.9 min.", "r²SCAN single point, 13 runs (spin-polarised): from 10 s (40 atoms, 16 k-points, light settings) to 42 s (20 atoms, 150 k-points) on 16 vCPUs, summing to 4.2 min.", "r²SCAN relaxation (20 atoms, 36 k-points, spin-polarised, 5 steps): 13 s on 16 vCPUs (AMD EPYC).", "r²SCAN single point with band energies, 3 runs (20 atoms, spin-polarised): from 28 s (24 k-points, bands at 16 k-points) to 49 s (150 k-points, bands at 32 k-points) on 16 vCPUs, summing to 1.9 min.", "r²SCAN+SOC single point with band energies (20 atoms, 24 k-points, bands at 16 k-points): 35 s on 16 vCPUs (Intel Xeon).", "Together these used 2.0 vCPU-hours."]}}